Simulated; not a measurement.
{"formula": "TeSe", "space_group": "P1", "property": "relaxed structure and formation energy", "method": {"name": "r²SCAN+rVV10", "program": "dft", "known_error": "On crystals of molecules or chains in our tests, it missed measured formation enthalpies by 0.07 eV per atom and volumes by 3% on average."}, "notes": ["The values with spin–orbit coupling rest on a further run, with no atom moved. All the others leave it out.", "The hull is built from a list of measured and predicted phases of these elements, in the same method. Most of those were relaxed by a learned potential and then loosely by DFT, which in a few left the potential's cell as it was.", "A label such as Te1 counts that element's sites, in the structure's order.", "The formation energy is relative to trigonal Te and trigonal Se.", "Our list of phases has no other structure of this formula, so none was compared.", "The relaxed crystal is itself among the listed phases, one from the Materials Project.", "Without spin–orbit coupling, a narrow gap in r²SCAN+rVV10 of a compound of Sb, Te, Hg or Tl can be too wide as well as too narrow.", "With spin–orbit coupling a gap in r²SCAN+rVV10 is usually too narrow, so it needn't be nearer the real one than the gap without."], "caution": "Some of these results are doubtful; see the notes after them.", "values": {"formation_energy_eV_per_atom": -0.015, "energy_above_hull_meV_per_atom": 2, "cohesive_energy_eV_per_atom": 2.62, "band_gap_eV": 0.65, "gap_is_direct": false, "least_direct_gap_eV": 0.7, "density_g_per_cm3": 5.69, "volume_Å3_per_atom": 30.16, "magnetic_order": "none", "formation_energy_with_spin_orbit_eV_per_atom": -0.015, "band_gap_with_spin_orbit_eV": 0.51, "least_direct_gap_with_spin_orbit_eV": 0.56, "dimensions_of_bonding": 1, "is_polar": true, "nearest_neighbours_Å": {"Se–Se": 2.42, "Te–Se": 2.6}, "neighbours": {"Te1": "2 Se at 2.60 and 2.61 Å (102° apart)", "Te2": "1 Se at 2.63 Å and 1 Te at 2.83 Å (Se–Te–Te 103°)", "Te3": "1 Se at 2.65 Å and 1 Te at 2.83 Å (Se–Te–Te 102°)", "Se1": "2 Te at 2.61 and 2.65 Å (105° apart)", "Se2": "1 Se at 2.42 Å and 1 Te at 2.63 Å (Se–Se–Te 103°)", "Se3": "1 Se at 2.42 Å and 1 Te at 2.60 Å (Se–Se–Te 105°)"}, "lowest_mixture_of_other_formulas": [{"formula": "Te2Se", "space_group": "C2", "share_of_atoms": 0.5, "formation_energy_eV_per_atom": -0.019, "structure_is_from": "our own calculations"}, {"formula": "TeSe2", "space_group": "C2", "share_of_atoms": 0.5, "formation_energy_eV_per_atom": -0.014, "structure_is_from": "the Materials Project"}], "energy_above_that_mixture_meV_per_atom": 2}, "measured": ["Measured on Se0.5Te0.5 (alloy, P3121): optical gap 0.75 eV (approximate, nominal composition, optical absorption)."], "structure": {"cell": {"a": 4.314, "b": 4.361, "c": 10.987, "alpha": 89.07, "beta": 89.46, "gamma": 61.11}, "sites": [["Te", "1a", 0, 0, 0], ["Te", "1a", 0.0043, 0.9924, 0.5149], ["Te", "1a", 0.7362, 0.7229, 0.336], ["Se", "1a", 0.5047, 0.2229, 0.1666], ["Se", "1a", 0.504, 0.23, 0.6816], ["Se", "1a", 0.734, 0.7725, 0.8357]], "relaxed_in": "r²SCAN+rVV10", "before_relaxation": {"source": "a calculated one from the Materials Project", "space_group": "P1", "cell": {"a": 4.424, "b": 4.532, "c": 10.897, "alpha": 88.73, "beta": 89.38, "gamma": 61.8}, "sites": [["Te", "1a", 0, 0, 0], ["Te", "1a", 0.0065, 0.9919, 0.5136], ["Te", "1a", 0.7443, 0.7339, 0.335], ["Se", "1a", 0.5219, 0.2137, 0.1666], ["Se", "1a", 0.5237, 0.2186, 0.6803], ["Se", "1a", 0.7429, 0.7827, 0.8349]]}}, "notes_on_the_results": {"notes": ["DFT reaches this structure both by itself and after a learned potential has taken the relaxation's first steps. No distortion of lower symmetry was looked for, except any that an order of spins or orbitals brings, so the crystal may be unstable against one.", "With a gap as narrow as this crystal's, r²SCAN+rVV10 can put the wrong valley lowest, as it does in Ge.", "The strongest bonds, judged by their lengths, form chains, and the shortest contact between those is Te–Se at 3.34 Å.", "No moments survive from a start with parallel spins.", "The band gap is indirect, from a point near k = (0.24, −0.35, 0.1) to a point near k = (0.32, −0.33, 0). At their nearest, the two edges' k-points lie 0.14 Å⁻¹ apart. The least direct gap lies at a point near k = (0.32, −0.33, 0.02). Here k is in the reciprocal axes of the conventional cell."]}, "run_times": {"relaxation_and_ground_state": ["r²SCAN+rVV10 single point, 3 runs (6 atoms): from 34 s (72 k-points) to 72 s (50 k-points, spin-polarised) on 4 vCPUs, summing to 2.4 min.", "r²SCAN+rVV10 relaxation, 5 runs (6 atoms): from 25 s (112 k-points, 2 steps) to 3.2 min (112 k-points, 15 steps) on 16 vCPUs, summing to 5.6 min.", "r²SCAN+rVV10 single point with band energies, 3 runs (6 atoms, 140 k-points): from 11 s (bands at 60 k-points) to 22 s (bands at 369 k-points) on 16 vCPUs (AMD EPYC), summing to 45 s.", "r²SCAN+rVV10 single point with band energies, 2 runs (6 atoms, 140 k-points, bands at 15 k-points): 47 to 68 s each on 4 vCPUs (Intel Xeon).", "r²SCAN+rVV10+SOC single point with band energies, 2 runs (6 atoms, 72 k-points): 27 s (bands at 15 k-points) and 5.4 min (with a search for the band edges) on 16 vCPUs.", "Together these used 3.5 vCPU-hours."]}}